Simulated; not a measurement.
{"material": "anatase TiO₂ with 1 S for O in 16 formula units, stress-free", "wanted": "its permittivity, soft modes and gap, as a capacitor's dielectric", "series": ["anatase TiO₂ with n times 1 S for O, in the lowest arrangement found, stress-free: the share changes", "anatase TiO₂ with n times 1 S for O, with its cations in a quasi-random order, stress-free: the share changes"], "method": "Plane-wave PAW DFT in VASP 6.6.1 (a patched build, r10), at 0 K and without spin, in a neutral periodic cell, Ti₁₆O₃₁S. It has a cutoff of 600 eV, mostly the GW potentials, a correction for Pulay stress, and 4 k-points, moved a quarter of a step off Γ. The learned potential PET-MAD searched for distortions from 34 shaken starts, and PBEsol relaxed its lowest minimum. Each functional relaxed the atoms and the lattice itself, and went on downhill wherever a vibration at Γ was unstable, alone or with a strain, whose stiffness was taken from the learned potential. So only distortions with this cell's period were tried. Force constants are by central differences: along all 141 directions in PBEsol, and along the soft and polar ones (25 in r²SCAN+rVV10 and 24 in the LDA) in the others, with PBEsol's between the rest. Optical permittivities and Born charges are by perturbation theory, which VASP doesn't have for meta-GGAs. So each permittivity that is labelled r²SCAN+rVV10 has that functional's structure and forces, but PBEsol's optical part and Born charges on that structure. For fields of 1 MV/cm, the atoms are relaxed at fixed strain under the field's forces on their zero-field Born charges, with the symmetry that the field leaves. Gaps are on a finer mesh through Γ. A hybrid's is for the r²SCAN+rVV10 structure, as PBEsol's gap there plus the hybrid's change from it on a coarse mesh. The dielectric-dependent hybrid is PBE0 with its share of exact exchange set to 1 over PBEsol's mean optical permittivity there.", "definitions": "Permittivities are relative and at fixed strain, for one domain with classical ions at 0 K, and have no part from moving walls, hopping defects or carriers. a, b and c are the conventional axes of the ideal anatase structure, as this cell deforms them. Where it shears them, values along a, b and c are along the three perpendicular directions that lie nearest to them. A mean is a third of the trace. A numerical range is for every force constant being 0.1 eV/Å² stiffer or softer, and a permittivity is given as over a value where a direction that carries a dipole is too flat to resolve. The permittivity between two fields is the change in electric displacement over the change in field, each applied to the relaxed cell. An axis's soft mode is the lowest transverse vibration that gives at least a tenth of the ions' permittivity along it, or else the one that gives most. Where several give about a tenth, a slight change in the forces can change which that is. A negative frequency is an imaginary one. A polar distortion is one that allows a polarisation which the ions on their ideal sites wouldn't, and may be only a dopant's off-centring. Shifts are from the nearest ideal sites, less the anions' mean shift. Their polarisation has no part from the electrons, and includes that of the atoms that move around a dopant or vacancy, which isn't ferroelectricity. Space groups hold within 0.012 Å, and coordinations are Hoppe's effective ones. A cell's framework is the bonds of the cations on Ti's sites, up to 1.3 times each one's mean length. The cell counts as its phase while it keeps most of the ideal framework's bonds, gains few others, and keeps roughly its shape, so it may be tilted, distorted, or rebuilt around a dopant.", "known_errors": ["Against measurements, where the first method is judged by marks that were set beforehand. In these checks alone, a cell with any polar distortion counts as having a 1/ε of 0, since none of the measured crystals is ferroelectric.", "1/ε of rutile, anatase, SnO₂ and GeO₂ at room temperature, in r²SCAN+rVV10, PBEsol and the LDA: 7 values are off by a mean 27%, 31% and 21%, or with signs −23%, −31% and −19% (mark 20%). That misses.", "1/ε of rutile, titanates and BaZrO₃ under 50 K, in r²SCAN+rVV10, PBEsol and the LDA: 6 values are off by a mean 32%, 49% and 31%, or with signs −27%, −49% and −2.7% (mark 20%). That misses.", "1/ε between undoped oxides or their axes, in r²SCAN+rVV10, PBEsol and the LDA: 20 changes are off by 23%, 24% and 26% of their mean size (mark 50%); the sign is right in 20, 20 and 20 of 20 (mark 80%). That passes. Scored again afterwards, with each polar cell's own permittivity: 20 changes are off by 24%, 26% and 26% of their mean size; the sign is right in 20, 19 and 20 of 20.", "1/ε with doping or alloying, in rutile, perovskites and MgO, where Al in rutile has only a sign, in r²SCAN+rVV10, PBEsol and the LDA: 7 changes are off by 132%, 122% and 136% of their mean size (mark 50%); the sign is right in 8, 5 and 7 of 10 (mark 80%). That misses. Scored again afterwards, with each polar cell's own permittivity: 7 changes are off by 62%, 72% and 63% of their mean size; the sign is right in 8, 6 and 7 of 10.", "SrTiO₃'s permittivity between ±1 MV/cm at room temperature, from a fit that is probably extrapolated, and which of two directions in rutile a field lowers more, in r²SCAN+rVV10, PBEsol and the LDA: 1 value is off by 39%, 54% and 17%, or with signs 39%, 54% and 17% (mark 30%); the sign is right in 1, 1 and 1 of 1 (mark 100%). That misses.", "Undoped oxides' soft modes at room temperature, in r²SCAN+rVV10, PBEsol and the LDA: 11 values are off by a mean 17%, 27% and 15%, or with signs −14%, −27% and −9% (mark 15%). That misses.", "Undoped oxides' lattice constants at room temperature, in r²SCAN+rVV10, PBEsol and the LDA: 12 values are off by a mean 0.2%, 0.3% and 1.2%, or with signs −0.2%, −0.3% and −1.2% (mark 0.5%). That passes.", "Undoped oxides' optical permittivity, which for the first method is PBEsol's on its structure, in r²SCAN+rVV10, PBEsol and the LDA: 7 values are off by a mean 15%, 16% and 15%, or with signs 15%, 16% and 15% (mark 10%). That misses.", "Undoped oxides' gaps, mostly optical ones, in HSE06, the dielectric-dependent hybrid, r²SCAN+rVV10, PBEsol and the LDA: 18 values are off by a mean 8%, 6%, 29%, 42% and 40%, or with signs −2.6%, 3.0%, −29%, −42% and −40% (mark 10%); 11 changes are off by 38%, 20%, 38%, 48% and 43% of their mean size (mark 50%); the sign is right in 10, 11, 10, 9 and 10 of 11 (mark 80%). That passes.", "A ferroelectric cell's permittivity is that of one frozen domain. So a dopant or strain that makes it more polar can lower it here, and yet raise it at room temperature, by bringing the Curie point nearer. No such permittivity has a check against measurements.", "A finer k-mesh moved a soft mode's force constant by up to 0.1 eV/Å² in rutile, anatase and SrTiO₃, which is about 3% of a permittivity of 100, and 30% of one of 1,000. Equivalent axes can differ by as much. Four cases were repeated whole on finer meshes, which moved their gaps by under 1%.", "In the first 63 repeats in Quantum ESPRESSO, with other potentials, PBEsol's 1/ε differed by a median 3%. Soft crystals differed more: KTaO₃'s permittivity was about 330 here and 2,500 there, and BaO's 109 and 75.", "A doped cell is one arrangement, and not an average over them. So the arrangement, and the cell's shape, can decide the sign of a change, and of a trend with the share.", "The learned potential slightly favours polar forms. Of the first 135 cells that were searched again from another seed, two ended lower, by 1 and 4 meV per formula unit. "], "doubts": ["Some of these results are doubtful; see the notes after them."], "static_permittivity_along_a_b_c": {"r²SCAN+rVV10": [74.2, 48.4, 30.4], "PBEsol": [81.0, 52.5, 32.2], "LDA": [83.4, 44.9, 27.6]}, "mean_static_permittivity": {"r²SCAN+rVV10": 51.0, "PBEsol": 55.2, "LDA": 52.0}, "principal_static_permittivities": {"r²SCAN+rVV10": [29.2, 48.6, 75.4], "PBEsol": [30.9, 52.6, 82.3], "LDA": [27.6, 45.0, 83.4]}, "optical_permittivity_along_a_b_c": {"PBEsol on the r²SCAN+rVV10 structure": [7.27, 6.9, 6.52], "PBEsol": [7.25, 6.88, 6.51], "LDA": [7.38, 6.97, 6.55]}, "along a (the most polarisable axis in PBEsol)": {"static_permittivity's_numerical_range": {"r²SCAN+rVV10": [72.1, 76.8], "PBEsol": [78.3, 84.2], "LDA": [78.2, 90.7]}, "permittivity_between_fields_of_±1_MV_per_cm": {"r²SCAN+rVV10": 90.4, "PBEsol": 95.1, "LDA": 71.2}, "polarisation_gained_in_each_field_uC_per_cm2": {"r²SCAN+rVV10": [9.89, 5.94], "PBEsol": [10.31, 6.36], "LDA": [6.22, 6.22]}, "energy_stored_in_each_field_J_per_cm3": {"r²SCAN+rVV10": [3.04, 2.91], "PBEsol": [3.23, 3.09], "LDA": [2.95, 2.95]}}, "soft_mode_along_a_b_c_per_cm": {"r²SCAN+rVV10": [79, 266, 332], "PBEsol": [75, 236, 321], "LDA": [54, 247, 343]}, "its_share_of_the_ions'_permittivity": {"r²SCAN+rVV10": [0.15, 0.34, 0.23], "PBEsol": [0.16, 0.15, 0.23], "LDA": [0.23, 0.14, 0.66]}, "the_cell's_lowest_and_highest_optical_vibration_per_cm": {"PBEsol": [62, 801]}, "gap_eV": {"r²SCAN+rVV10": 1.92, "PBEsol": 1.57, "LDA": 1.5, "HSE06": 2.86, "dielectric-dependent hybrid": 2.74}, "dielectric-dependent_hybrid's_share_of_exact_exchange": 0.145, "space_group": {"r²SCAN+rVV10": "P1, with a polar distortion", "PBEsol": "P1, with a polar distortion", "LDA": "Pm, with a polar distortion"}, "a_b_c_A": {"r²SCAN+rVV10": [3.815, 3.776, 9.593], "PBEsol": [3.807, 3.775, 9.608], "LDA": [3.774, 3.746, 9.522]}, "angles_deg": {"r²SCAN+rVV10": [89.6, 90.0, 90.0], "PBEsol": [89.6, 90.0, 90.0], "LDA": [89.6, 90.0, 90.0]}, "volume_per_formula_unit_A3": {"r²SCAN+rVV10": 34.55, "PBEsol": 34.52, "LDA": 33.65}, "mean_polar_shift_of_Ti_along_a_b_c_A": {"r²SCAN+rVV10": [-0.006, 0.042, 0.0], "PBEsol": [-0.006, 0.043, -0.001], "LDA": [0.0, 0.042, 0.001]}, "polarisation_of_the_ions'_shifts_by_formal_charges_uC_per_cm2": {"r²SCAN+rVV10": 7.8, "PBEsol": 8.1, "LDA": 8.0}, "what_explains_them_in_r²SCAN+rVV10": {"by_element": {"Ti": {"mean_bond_A": 1.95, "shortest_bond_A": 1.837, "coordination": 5.8, "largest_shift_A": 0.2, "mean_PBEsol_born_charge_along_a_b_c_e": [6.39, 6.32, 5.69]}, "O": {"largest_shift_A": 0.36, "mean_PBEsol_born_charge_along_a_b_c_e": [-3.18, -3.25, -2.89]}, "S": {"largest_shift_A": 0.77, "mean_PBEsol_born_charge_along_a_b_c_e": [-3.55, -0.48, -1.55]}}, "framework's_bonds": {"ideal": 96, "lost": 0, "new": 0}, "valence_edge": {"over_the_mean_potential_at_the_oxygen_cores_eV": 122.99, "elements'_shares": {"O": 0.52, "S": 0.3, "Ti": 0.18}}, "conduction_edge": {"over_the_mean_potential_at_the_oxygen_cores_eV": 124.91, "elements'_shares": {"Ti": 0.98}}}, "changes": {"from": "anatase TiO₂, stress-free", "1000 over the mean static permittivity": {"r²SCAN+rVV10": -1.4, "PBEsol": -1.2, "LDA": -3.2, "methods_agree_on_the_sign": "yes"}, "the permittivity between fields of ±1 MV/cm along the most polarisable axis": {"r²SCAN+rVV10": 33.1, "PBEsol": 32.5, "LDA": 18.1, "methods_agree_on_the_sign": "yes"}, "the gap, in eV": {"r²SCAN+rVV10": -0.63, "PBEsol": -0.57, "LDA": -0.61, "HSE06": -0.83, "dielectric-dependent hybrid": -0.76, "methods_agree_on_the_sign": "yes"}}, "a_further_search": "A search three times as long as the first, from another seed, ended no more than 0.5 meV per formula unit lower in PBEsol.", "r²SCAN+rVV10_structure": {"cell_A": [[7.631, 0.002, 0.002], [0.002, 7.552, 0.025], [0.003, 0.031, 9.593]], "fractional_positions": {"Ti": "0.9976 0.9967 0.9989; 0.2416 0.2553 0.5070; 0.9804 0.2614 0.2444; 0.2511 0.9999 0.7548; 0.0018 0.5013 0.9958; 0.2498 0.7570 0.4992; 0.9969 0.7556 0.2510; 0.2514 0.5034 0.7507; 0.5027 0.9964 0.9985; 0.7408 0.2545 0.5072; 0.5213 0.2618 0.2429; 0.7515 0.0003 0.7511; 0.4990 0.5019 0.9954; 0.7499 0.7523 0.4991; 0.5040 0.7559 0.2511; 0.7515 0.5052 0.7524", "O": "0.9547 0.9898 0.2011; 0.2494 0.2527 0.7103; 0.0007 0.2676 0.4585; 0.2503 0.0072 0.9625; 0.2491 0.0005 0.5529; 0.9857 0.2507 0.0408; 0.0004 0.0017 0.7932; 0.0076 0.4994 0.2066; 0.2501 0.7507 0.7123; 0.0005 0.7599 0.4570; 0.2504 0.4893 0.9563; 0.2509 0.5067 0.5433; 0.0124 0.7477 0.0402; 0.2503 0.7590 0.2923; 0.0002 0.5022 0.7924; 0.5464 0.9897 0.2005; 0.7485 0.2527 0.7112; 0.5002 0.2669 0.4589; 0.7503 0.9886 0.9530; 0.7504 0.0041 0.5422; 0.5150 0.2508 0.0403; 0.7503 0.2503 0.3013; 0.5002 0.0011 0.7931; 0.4935 0.4998 0.2064; 0.7505 0.7530 0.7081; 0.4999 0.7607 0.4569; 0.7505 0.5106 0.9582; 0.7504 0.5059 0.5471; 0.4880 0.7478 0.0399; 0.7503 0.7225 0.2968; 0.5008 0.5029 0.7923", "S": "0.2510 0.1486 0.2747"}}, "notes_on_the_results": {"doubts": ["The functionals end in different space groups, which adds to their differences.", "In r²SCAN+rVV10 and PBEsol a field of 1 MV/cm seems to switch the cell to another polarisation or form, which may even lie slightly lower, so the permittivity between the fields includes that jump, and may not be reversible.", "In r²SCAN+rVV10, PBEsol and the LDA the cell is polar, so its permittivity may be a frozen ferroelectric's, and far from that at room temperature."]}, "run_times": ["a search with the learned potential PET-MAD, 2 runs (48 atoms): 156 to 450 s each on 16 vCPUs (AMD EPYC, Intel Xeon).", "PBEsol relaxation in VASP, 3 runs (48 atoms): 478 to 591 s each on 32 vCPUs (AMD EPYC).", "PBEsol forces on displaced atoms in VASP, 11 runs (48 atoms): 1,577 to 3,843 s each on 32 vCPUs (AMD EPYC, Intel Xeon).", "r²SCAN+rVV10 relaxation in VASP, 2 runs (48 atoms): 743 to 1,476 s each on 32 vCPUs (AMD EPYC).", "PBEsol permittivity and Born charges by perturbation theory in VASP, 2 runs (48 atoms): 1,969 to 2,516 s each on 32 vCPUs (AMD EPYC).", "r²SCAN+rVV10 forces on displaced atoms in VASP, 8 runs (48 atoms): 760 to 1,540 s each on 32 vCPUs (AMD EPYC, Intel Xeon).", "r²SCAN+rVV10 relaxation under constant forces in VASP, 6 runs (48 atoms): 657 to 2,020 s each on 32 vCPUs (AMD EPYC).", "r²SCAN+rVV10 levels on a fine mesh in VASP (48 atoms): 1,127 s on 32 vCPUs (AMD EPYC).", "PBEsol relaxation under constant forces in VASP, 2 runs (48 atoms): 382 to 1,233 s each on 32 vCPUs (AMD EPYC).", "PBEsol levels on a fine mesh in VASP, 2 runs (48 atoms): 797 to 945 s each on 32 vCPUs (AMD EPYC).", "LDA relaxation in VASP (48 atoms): 493 s on 32 vCPUs (AMD EPYC).", "LDA forces on displaced atoms in VASP, 3 runs (48 atoms): 204 to 3,434 s each on 32 vCPUs (AMD EPYC, Intel Xeon).", "LDA permittivity and Born charges by perturbation theory in VASP (48 atoms): 1,722 s on 32 vCPUs (AMD EPYC).", "LDA relaxation under constant forces in VASP (48 atoms): 272 s on 32 vCPUs (Intel Xeon).", "LDA levels on a fine mesh in VASP (48 atoms): 1,040 s on 32 vCPUs (AMD EPYC).", "HSE06 single point in VASP (48 atoms): 1,131 s on 32 vCPUs (AMD EPYC).", "dielectric-dependent hybrid single point in VASP (48 atoms): 1,279 s on 32 vCPUs (AMD EPYC)."]}